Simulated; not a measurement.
{"fragment": "CCC", "formula": "C3", "face": "Al₃Ti(110)", "about": "Part of a network of reactions for the thermal atomic layer deposition of Al3Ti on itself. The slab was cut from the crystal at rev-vdW-DF2's lattice (a = 3.833, c = 8.610 Å), and is 8.1 Å thick, with its lowest 57% of atoms held and Al outermost. In rev-vdW-DF2 it had the lowest surface energy of 23 endings of 9 low-index faces that aren't polar, each in its smallest cell, at chemical potentials midway between those of the film's equilibria with its two neighbouring solids. In rev-vdW-DF2's tests of this slab with Cl, CO and an adatom, a finer k-mesh than the energies' moved an energy of adsorption by up to 0.03 eV (1.9%), a wider cell (where the site was the same) by 0.007 eV (0.5%), and more held layers by 0.07 eV (4.5%), where the percentages are of those energies' mean size.", "method": "Plane-wave PAW DFT. rev-vdW-DF2 made the structures and vibrations, from starts that learned potentials proposed, and r²SCAN+rVV10, optB88-vdW and RPBE are single points on those structures. optB88-vdW is close kin to rev-vdW-DF2, so their agreement shows little, and RPBE has no dispersion, so it binds large fragments too weakly. A star marks what is adsorbed. Each fragment is alone in its cell on a clean face, where a film that grows is crowded and rough. Energies are electronic, with no zero-point energy unless they say so. The slab is Al66Ti18, with its lowest 48 atoms held, in a cell of 1.40 nm² by 22.5 Å, with a dipole correction. Its k-mesh is 2×2 shifted for structures and 3×3 shifted for energies, which are extrapolated from a Gaussian smearing of 0.2 eV. Each energy had a search for lower electronic states. rev-vdW-DF2's also tested for a magnet, and the other methods have spin only where it found one. Free molecules and solids were relaxed in rev-vdW-DF2 too, in cells and meshes of their own, and each method has one cutoff for them and the slab. Atoms count as bonded within 1.22 times the sum of their covalent radii plus 0.1 Å, and hollows of different stacking aren't told apart. Wavenumbers are with the slab held still, so by the reduced mass the stretch of a bond to one of its atoms is too low, by up to about half where that atom is much the lighter.", "search": "The learned potential PET-MAD relaxed 112 starts, which were made by docking it at random sites. It then tried 64 changes to the lowest. Another learned potential relaxed 144 more starts. DFT relaxed 2 of the proposed structures.", "known_errors": ["Against 9 binding energies of H, O and small molecules on Ru, Rh and Ir, derived from measurements, the mean absolute error was 0.33 eV (29% of the mean size) in rev-vdW-DF2, 0.49 (43%) in r²SCAN+rVV10, 0.33 (29%) in optB88-vdW and 0.29 (25%) in RPBE. In rev-vdW-DF2, all of them were too strong. RPBE's error is mostly that of NH₃ and two alkanes, which it binds too weakly or not at all. In rev-vdW-DF2, 7 differences between them of over 0.2 eV (0.61 on average) were 25% off, and 100% had the right sign. So rev-vdW-DF2 missed our pass mark (0.2 eV and 25%, with differences under 50% off and 85% right in sign). Trends between faces are barely tested. No measured case had a halogen, a precursor or a large ligand, or was on Mo or a compound.", "No measured case had B, Si, P, a bare cluster or a C–C scission, and the error in an energy of formation grows with each atom.", "A random 75 early fragments were searched again, about three times as hard and from another seed. In rev-vdW-DF2 that found a state over 0.1 eV lower (3% of a mean formation energy) in 6 of them, by at most 0.8 eV. The larger ones among them had had about 50 to 65 starts on PET-MAD, where later ones have 112."], "first_starts_that_became_something_else_on_PET-MAD": {"cyclo[CCC]*": 5}, "formation_energy_eV": {"reaction": "3 CH4(g) → CCC* + 6 H2(g)", "rev-vdW-DF2": 4.12, "r²SCAN+rVV10": 4.62, "optB88-vdW": 3.96, "RPBE": 5.04, "range": "1.08 eV, 24% of their mean size (0.66 eV without RPBE)", "signs": "agree"}, "formation_energy_per_atom_eV": {"rev-vdW-DF2": 1.37, "r²SCAN+rVV10": 1.54, "optB88-vdW": 1.32, "RPBE": 1.68}, "in_rev-vdW-DF2": {"bonded": "C to 2 Al and 1 Ti (×2); C to 1 Ti", "bonds_to_the_slab_Å": {"C1–Al(s)": [1.97, 1.97], "C1–Ti(s)": [2.46], "C2–Ti(s)": [2.29], "C3–Al(s)": [1.97, 1.97], "C3–Ti(s)": [2.45]}, "own_bonds_Å": {"C1–C2": 1.31, "C2–C3": 1.31}, "bader_charge_e": -2.99, "bader_charges_e": {"C1": -1.27, "C2": -0.45, "C3": -1.27}, "work_function_eV": {"clean": 4.3, "with_it": 4.37}, "d_band_centre_of_the_bonded_atoms_when_clean_eV": 1.23, "largest_move_of_a_slab_atom_Å": 0.21, "wavenumbers_cm-1": "225 339 366 425 469 515 624 1235 1740", "poses_and_their_eV_above_it_on_the_structures_mesh": [["C to 2 Al and 1 Ti (×2); C to 1 Ti", 0.0], ["C to 2 Al and 1 Ti (×2); C to 1 Al and 1 Ti", 0.89]], "structure_Å": "C1 0.00 0.00 0.92; C2 0.00 1.30 1.13; C3 0.00 2.60 0.92; Ti(s) 0.00 1.30 -1.17; Al(s) -1.49 -0.98 0.08; Al(s) 1.49 -0.99 0.08; Al(s) 1.49 3.58 0.08; Al(s) -1.49 3.58 0.08"}, "run_times": ["a search for a fragment's poses with the learned potential PET-MAD (87 atoms): 299 s on 16 vCPUs (AMD EPYC).", "relaxations with a learned potential, and not DFT (87 atoms): 14 s on one shared H100.", "rev-vdW-DF2 relaxation of a slab, 3 runs (84 to 87 atoms): 22 to 120 s each on 16 vCPUs (AMD EPYC, Intel Xeon).", "rev-vdW-DF2 single point on a slab, with a search for lower electronic states, 3 runs (84 to 87 atoms): 23 to 891 s each on 16 vCPUs (AMD EPYC, Intel Xeon).", "r²SCAN+rVV10 single point on a slab, with a search for lower electronic states, 2 runs (84 to 87 atoms): 110 to 230 s each on 16 vCPUs (AMD EPYC, Intel Xeon).", "optB88-vdW single point on a slab, with a search for lower electronic states, 2 runs (84 to 87 atoms): 30 to 43 s each on 16 vCPUs (AMD EPYC).", "RPBE single point on a slab, with a search for lower electronic states, 2 runs (84 to 87 atoms): 27 to 31 s each on 16 vCPUs (AMD EPYC).", "rev-vdW-DF2 force constants of an adsorbate by finite differences in the DFT code (87 atoms): 193 s on 16 vCPUs (AMD EPYC)."]}